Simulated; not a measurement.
{"formula": "BaCu2SiSe3S", "space_group": "P1", "property": "second-order optical susceptibility", "method": {"name": "r²SCAN perturbation theory to third order, for the electrons at low frequency with the ions held, on the structure from r²SCAN+rVV10", "program": "The DFT code, with our own scripts for the figures over directions", "known_error": "In our tests on CdTe, ZnGeP₂, GaAs and ZnO, whose gaps in r²SCAN are under 1.5 eV, the largest entries were 1.2, 1.2, 1.35 and 3.2 times those measured with infrared light (ZnO's by Zu et al., arXiv:2304.14532), and a smaller entry was far rougher."}, "notes": ["The response has local fields but no excitons, and keeps r²SCAN's own gap, which is about 1.4 eV on its k-mesh, though a mesh can miss the band edges.", "d is half of χ⁽²⁾, in Voigt's notation with x along a and y in the plane of a and b. Symmetry, and Kleinman's at low frequency, gives the entries that aren't listed, and all change sign in the inverted crystal.", "A powder's d is Kurtz and Perry's root mean square over orientations, which ignores phase matching. The largest d is a size, without its sign.", "Copper's filled 3d levels lie too high in r²SCAN, which often makes the gap far too narrow, so the electrons' response may be several times too large.", "The remaining notes are on the crystal's structure and ground state.", "r²SCAN+rVV10 puts Cu's and Ag's filled d levels too high, so such a compound's gap is typically 0.6 to 1.1 eV too narrow, and can close."], "caution": "The crystal's structure or ground state is in some doubt; see the notes after the results.", "structure": {"cell": {"a": 6.351, "b": 6.191, "c": 6.464, "alpha": 78.85, "beta": 61.42, "gamma": 59.36}, "sites": [["Ba", "1a", 0, 0, 0], ["Cu", "1a", 0.4793, 0.2939, 0.5899], ["Cu", "1a", 0.3563, 0.7607, 0.3966], ["Si", "1a", -0.0136, 0.5081, 0.516], ["Se", "1a", 0.3698, 0.4806, 0.1876], ["Se", "1a", 0.5993, 0.852, 0.513], ["Se", "1a", 0.9336, 0.1719, 0.5038], ["S", "1a", 0.0267, 0.5196, 0.8213]], "relaxed_in": "r²SCAN+rVV10", "starting_structure": "a calculated one from the Open Quantum Materials Database"}, "values": {"powder_d_pm_per_V": 17.6, "largest_d_with_pump_and_harmonic_polarised_alike_pm_per_V": 34.1, "light_polarised_for_that_d": "at θ = 88° from z and φ = −169° from x", "d_pm_per_V": {"d11": -33.0, "d13": 13.8, "d22": 12.6, "d12": -8.42, "d16": -3.47, "d14": 3.03, "d32": 2.84, "d23": -2.25, "d31": 1.34, "d33": -1.2}, "refractive_indices_for_light_polarised": {"at θ = 2° from z and φ = −91° from x": 2.262, "at θ = 89° from z and φ = 47° from x": 2.628, "at θ = 89° from z and φ = 137° from x": 2.675}, "miller_ratio_pm_per_V": 0.112}, "ground_state": {"method": "r²SCAN+rVV10", "program": "dft", "energy_above_hull_meV_per_atom": 51, "magnetic_order": "none"}, "notes_on_the_results": {"notes": ["Miller's ratio is the powder's d over the cube of the mean linear susceptibility. The run bounds its own numerical error at 0.09 pm/V in an entry of d.", "The remaining notes are on the crystal's structure and ground state.", "The crystal's relaxation moved far from the starting structure."]}, "run_times": {"this_property": ["r²SCAN DFPT Raman tensors and χ⁽²⁾ with their ground state (8 atoms, 4×4×4 k-mesh, 6×6×6 k-mesh for the density and further k-points of its own for the field's response): 3.2 min on 16 vCPUs (AMD EPYC)."]}}